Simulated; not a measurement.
{"series": "Capture at the (+1/0) level of Zn_Si in silicon, alone and with a neighbouring defect", "what_changes": "the neighbour", "about": "These values are gathered from the members' own records, and the series may have further members that aren't given here. A pair of members is compared in the methods that have both. The methods disagree on it if two put it in opposite orders, each by more than any stated margin, and it's otherwise too close to tell if one is within that margin. Signs are counted likewise. A percentage is null where the mean size is within the margin. Agreement between methods doesn't show that they're right.", "quantities": [{"quantity": "the level above the valence band, in eV", "methods_and_checks": ["DFT, in supercells of 120 to 224 sites, with the screened hybrid HSE06, r²SCAN with 1/ε∞ of exact exchange (DD-r²SCAN), the middle-range hybrid HISS and plain r²SCAN. Each has its own band edges and its own curves, along the line between the two charges' minima. A small v is a vacancy. HSE06's levels passed their lab check, missing 55 measured ones, mostly in Si, Ge and GaN, by 0.13 eV on average (10% of the gap), while HISS's and r²SCAN's failed it. HSE06's differences within a host missed by 0.14 eV, nearly their own mean size, its only three in oxides were about 0.4 eV too shallow, and no gate oxide or silicon nitride was checked."], "members": [{"member": "Zn_Si–C_i", "note": "Its own record has further notes. In Zn_Si–C_i(+1), Zn has left its site. In Zn_Si–C_i(0), Zn has left its site. The search for starts, in HSE06 or r²SCAN, met a state well under its own lowest Zn_Si–C_i(+1), at this charge or another, in which the host had rearranged further or another defect had formed. That state wasn't taken as a start. The search for starts, in HSE06 or r²SCAN, met a state well under its own lowest Zn_Si–C_i(0), at this charge or another, in which the host had rearranged further or another defect had formed. That state wasn't taken as a start. At both charges the added C has taken a site of Si, and the lattice nearby has made room for the Si that it ousted."}, {"member": "Zn_Si–F_i", "note": "Its own record has further notes. It's outside the gap in r²SCAN.", "HSE06": 0.05, "DD-r²SCAN": 0.03, "HISS": 0.14, "r²SCAN": -0.1}, {"member": "Zn_Si–Si_i", "note": "Its own record has further notes. In Zn_Si–Si_i(+1), Zn has left its site. In Zn_Si–Si_i(0), Zn has left its site.", "HSE06": 0.72, "DD-r²SCAN": 0.66, "HISS": 0.97, "r²SCAN": 0.39}, {"member": "S_Si–Zn_Si", "note": "Its own record has further notes.", "HSE06": 0.03, "DD-r²SCAN": 0.03, "HISS": 0.14}, {"member": "Zn_Si–Cr_i", "HSE06": 0.41, "DD-r²SCAN": 0.42, "HISS": 0.49}, {"member": "Zn_Si–Co_i", "note": "Its own record has further notes. It's outside the gap in r²SCAN.", "HSE06": 0.08, "DD-r²SCAN": 0.07, "HISS": 0.19, "r²SCAN": -0.04}, {"member": "Zn_Si–Cu_i", "note": "Its own record has further notes. It's outside the gap in r²SCAN.", "HSE06": 0.06, "DD-r²SCAN": 0.05, "HISS": 0.16, "r²SCAN": -0.06}, {"member": "Se_Si–Zn_Si", "HSE06": 0.03, "DD-r²SCAN": 0.03, "HISS": 0.14}]}, {"quantity": "the mean of the two charges' relaxation energies, in eV", "methods_and_checks": ["DFT, in supercells of 120 to 224 sites, with the screened hybrid HSE06, r²SCAN with 1/ε∞ of exact exchange (DD-r²SCAN), the middle-range hybrid HISS and plain r²SCAN. Each has its own band edges and its own curves, along the line between the two charges' minima. A small v is a vacancy. These missed their lab check: 20 in HSE06, mostly in GaN, were too large by 0.17 eV on average (53% of their mean), as an offset and not a factor, though changes within a host were good to 28%."], "members": [{"member": "Zn_Si–C_i", "note": "Its own record has further notes. In Zn_Si–C_i(+1), Zn has left its site. In Zn_Si–C_i(0), Zn has left its site. At both charges the added C has taken a site of Si, and the lattice nearby has made room for the Si that it ousted."}, {"member": "Zn_Si–F_i", "note": "Its own record has further notes. HSE06's, DD-r²SCAN's and r²SCAN's rest on an extended curve.", "HSE06": 0.17, "DD-r²SCAN": 0.15, "HISS": 0.22, "r²SCAN": 0.07}, {"member": "Zn_Si–Si_i", "note": "Its own record has further notes. In Zn_Si–Si_i(+1), Zn has left its site. In Zn_Si–Si_i(0), Zn has left its site.", "HSE06": 0.01, "DD-r²SCAN": 0.01, "HISS": 0.01, "r²SCAN": 0.01}, {"member": "S_Si–Zn_Si", "note": "Its own record has further notes. HSE06's and DD-r²SCAN's rest on an extended curve.", "HSE06": 0.13, "HISS": 0.18}, {"member": "Zn_Si–Cr_i", "HSE06": 0.1, "DD-r²SCAN": 0.09, "HISS": 0.12, "r²SCAN": 0.07}, {"member": "Zn_Si–Co_i", "note": "Its own record has further notes. DD-r²SCAN's and r²SCAN's rest on an extended curve.", "DD-r²SCAN": 0.09, "HISS": 0.15, "r²SCAN": 0.03}, {"member": "Zn_Si–Cu_i", "note": "Its own record has further notes. DD-r²SCAN's rests on an extended curve.", "HSE06": 0.1, "DD-r²SCAN": 0.08, "HISS": 0.14}, {"member": "Se_Si–Zn_Si", "note": "HSE06's and DD-r²SCAN's rest on an extended curve.", "HSE06": 0.13, "DD-r²SCAN": 0.1, "HISS": 0.17}]}, {"quantity": "the classical barrier to capturing an electron, in eV, where the level is in the gap and the curves give one under 2.5", "methods_and_checks": ["DFT, in supercells of 120 to 224 sites, with the screened hybrid HSE06, r²SCAN with 1/ε∞ of exact exchange (DD-r²SCAN), the middle-range hybrid HISS and plain r²SCAN. Each has its own band edges and its own curves, along the line between the two charges' minima. A small v is a vacancy. These missed their lab check: half of 16 in HSE06 were 0.12 to 2.3 eV where the measured activation energy is under 0.09, so a high one doesn't show that the real capture is slow."], "members": [{"member": "Zn_Si–C_i", "note": "Its own record has further notes. In Zn_Si–C_i(+1), Zn has left its site. In Zn_Si–C_i(0), Zn has left its site. HSE06's is not found, as too few points count. At both charges the added C has taken a site of Si, and the lattice nearby has made room for the Si that it ousted."}, {"member": "Zn_Si–F_i", "note": "Its own record has further notes. HSE06's and HISS's rest on an extended curve."}, {"member": "Zn_Si–Si_i", "note": "Its own record has further notes. In Zn_Si–Si_i(+1), Zn has left its site. In Zn_Si–Si_i(0), Zn has left its site. HSE06's is over 2.5."}, {"member": "S_Si–Zn_Si", "note": "Its own record has further notes. HSE06's, DD-r²SCAN's and HISS's rest on an extended curve."}, {"member": "Zn_Si–Cr_i", "note": "HSE06's is 1.0 to 1.6, by where the extension begins. DD-r²SCAN's, HISS's and r²SCAN's rest on an extended curve."}, {"member": "Zn_Si–Co_i", "note": "Its own record has further notes. HSE06's is 1.6 to over 2.5, by where the extension begins. HISS's rests on an extended curve. In HSE06 the range of the electron's barrier includes an extension from a point at which two orbitals seem to mix, which tends to be too high."}, {"member": "Zn_Si–Cu_i", "note": "Its own record has further notes. HSE06's is 1.8 to over 2.5, by where the extension begins. HISS's rests on an extended curve. In HSE06 the range of the electron's barrier includes an extension from a point at which two orbitals seem to mix, which tends to be too high."}, {"member": "Se_Si–Zn_Si", "note": "HSE06's, DD-r²SCAN's and HISS's rest on an extended curve."}]}, {"quantity": "the classical barrier to capturing a hole, in eV, where the level is in the gap and the curves give one under 2.5", "methods_and_checks": ["DFT, in supercells of 120 to 224 sites, with the screened hybrid HSE06, r²SCAN with 1/ε∞ of exact exchange (DD-r²SCAN), the middle-range hybrid HISS and plain r²SCAN. Each has its own band edges and its own curves, along the line between the two charges' minima. A small v is a vacancy. These missed their lab check: half of 16 in HSE06 were 0.12 to 2.3 eV where the measured activation energy is under 0.09, so a high one doesn't show that the real capture is slow."], "members": [{"member": "Zn_Si–C_i", "note": "Its own record has further notes. In Zn_Si–C_i(+1), Zn has left its site. In Zn_Si–C_i(0), Zn has left its site. At both charges the added C has taken a site of Si, and the lattice nearby has made room for the Si that it ousted."}, {"member": "Zn_Si–F_i", "note": "Its own record has further notes. DD-r²SCAN's rests on an extended curve.", "DD-r²SCAN": 0.03, "HISS": 0.01}, {"member": "Zn_Si–Si_i", "note": "Its own record has further notes. In Zn_Si–Si_i(+1), Zn has left its site. In Zn_Si–Si_i(0), Zn has left its site. HSE06's is over 2.5."}, {"member": "S_Si–Zn_Si", "note": "Its own record has further notes. HSE06's and DD-r²SCAN's rest on an extended curve.", "DD-r²SCAN": 0.01, "HISS": 0.0}, {"member": "Zn_Si–Cr_i", "note": "r²SCAN's rests on an extended curve."}, {"member": "Zn_Si–Co_i", "note": "Its own record has further notes. DD-r²SCAN's and HISS's rest on an extended curve.", "HSE06": 0.0, "DD-r²SCAN": 0.0, "HISS": 0.01}, {"member": "Zn_Si–Cu_i", "note": "Its own record has further notes. DD-r²SCAN's and HISS's rest on an extended curve.", "HSE06": 0.0, "DD-r²SCAN": 0.0, "HISS": 0.0}, {"member": "Se_Si–Zn_Si", "note": "HSE06's, DD-r²SCAN's and HISS's rest on an extended curve.", "DD-r²SCAN": 0.01, "HISS": 0.0}]}]}